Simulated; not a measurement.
{"material": "amorphous Sn₅₃Zn₂₂Si₁₅In₁₀ oxide", "nominal_atomic_percent": {"In": 3.66, "O": 63.37, "Si": 5.49, "Sn": 19.41, "Zn": 8.06}, "how_its_cells_were_made": "The learned potential PET-MAD-S 1.6 cooled 6 melts of about 100 atoms (starting temperature 3400 to 3800 K) at 74 to 84 K/ps, with its pressure corrected to DFT's, to 45% of their starting temperature, and then to 300 K in a few ps. VASP, in r²SCAN+rVV10 without spin, then relaxed each glass's atoms and volume at 0 K. Springs kept the hot anions from pairing. So fast a quench leaves more disorder than a real glass has, and the composition may really crystallise or unmix.", "cell": "Number 3 of 6. One cell's values scatter about the glass's.", "atoms_in_the_cell": {"In": 4, "O": 64, "Si": 5, "Sn": 20, "Zn": 8}, "structure": {"method": "A learned potential's quench, last relaxed in r²SCAN+rVV10 by our DFT code.", "cubic_cell_side_angstrom": 10.878, "positions_angstrom": {"In": [[3.03, 5.02, 10.53], [10.01, 8.76, 3.77], [3.56, 3.59, 5.49], [2.33, 7.48, 1.8]], "O": [[3.83, 8.04, 3.24], [2.11, 3.06, 7.01], [10.29, 10.69, 3.22], [2.22, 1.4, 9.71], [7.04, 1.0, 4.53], [4.54, 0.1, 9.06], [7.31, 1.42, 7.12], [10.5, 0.45, 0.15], [6.18, 0.69, 0.09], [9.67, 2.67, 3.37], [8.06, 5.27, 10.35], [8.34, 5.14, 2.57], [7.96, 2.24, 9.5], [3.63, 3.25, 0.67], [3.0, 5.71, 4.94], [1.77, 8.92, 8.76], [0.49, 5.07, 3.56], [2.31, 10.83, 2.89], [10.84, 9.81, 6.9], [6.55, 3.62, 1.08], [7.4, 9.95, 8.88], [1.01, 9.02, 0.9], [5.07, 4.8, 6.54], [1.02, 4.07, 9.94], [10.75, 1.77, 8.52], [7.25, 4.12, 7.88], [6.14, 6.44, 1.42], [7.43, 7.93, 10.52], [8.28, 10.13, 0.57], [3.92, 8.88, 0.68], [6.47, 7.92, 4.62], [7.75, 5.61, 5.94], [8.03, 7.76, 7.47], [5.12, 5.38, 9.82], [1.69, 7.88, 6.25], [2.4, 10.54, 6.87], [6.32, 10.08, 2.35], [9.82, 3.43, 0.41], [8.57, 9.83, 5.03], [0.98, 7.85, 3.4], [9.74, 8.98, 9.52], [4.95, 8.04, 9.1], [9.82, 2.33, 5.89], [5.94, 10.09, 6.53], [5.28, 2.57, 9.23], [10.8, 6.46, 8.69], [4.82, 1.81, 6.03], [9.86, 4.3, 8.19], [4.66, 10.38, 4.3], [1.94, 2.6, 4.33], [0.32, 5.07, 6.14], [4.14, 0.91, 1.52], [1.86, 6.75, 10.79], [10.06, 6.68, 0.47], [9.72, 7.1, 5.12], [6.9, 3.32, 5.38], [5.86, 5.55, 3.92], [7.89, 1.35, 2.07], [1.21, 2.01, 1.53], [4.78, 7.46, 6.63], [4.35, 3.31, 3.4], [8.45, 7.79, 2.7], [2.75, 5.47, 8.47], [3.5, 5.67, 1.65]], "Si": [[1.43, 9.22, 7.13], [6.42, 1.83, 5.76], [8.29, 9.25, 10.11], [6.66, 4.52, 6.44], [7.15, 0.17, 1.28]], "Sn": [[0.66, 10.83, 1.73], [2.9, 2.18, 2.55], [8.1, 6.65, 1.06], [6.59, 3.99, 9.84], [8.47, 3.22, 1.89], [5.18, 4.75, 2.16], [1.13, 4.58, 7.89], [0.47, 7.99, 10.08], [6.22, 8.49, 7.65], [0.44, 2.12, 10.47], [6.61, 9.91, 4.5], [4.05, 1.55, 10.48], [10.05, 5.09, 10.11], [0.12, 3.47, 4.62], [7.86, 6.46, 4.14], [1.06, 6.51, 4.86], [4.59, 6.95, 4.72], [6.47, 0.87, 8.96], [9.04, 2.52, 7.76], [4.13, 9.94, 2.43]], "Zn": [[5.36, 7.49, 0.03], [4.44, 6.11, 8.01], [3.53, 9.35, 9.59], [9.1, 0.99, 4.3], [9.17, 9.12, 6.8], [4.09, 10.81, 6.1], [1.66, 1.27, 7.74], [9.37, 6.26, 7.09]]}}, "density": {"method": "The volume that VASP's r²SCAN+rVV10 gave after the learned potential's quench.", "known_error": "It was 4% from the measured density (root mean square) in 45 oxide glasses and dense films.", "g_per_cm3": 5.83}, "thermal_conductivity": {"method": "Calculated by the harmonic theory of Allen and Feldman, in r²SCAN+rVV10 without spin, by our plane-wave PAW DFT code. That relaxed the cell's atoms again at its volume, to 0.003 eV/Å, and found its force constants by perturbation theory, at 500 eV and Γ. They were interpolated to 4×4×4 wavevectors, with the long-ranged forces of the Born charges. A mode's diffusivity sums its couplings to the others by the heat flux, and we gave that sum's delta function a Gaussian's standard deviation of 1.1 meV, which is four spacings of the lower half of the modes. The modes have Bose–Einstein statistics, and the structure is frozen at every temperature. Anharmonicity, the long free paths of sound waves, any electrons' heat and a film's interfaces are left out.", "known_error": "It usually reads low, and it failed its check on films. For about 55 bulk oxide glasses at room temperature, it gave a median 0.8 of the measured value, and 0.65 to 1.1 for eight in ten. About a quarter of those were measured as diffusivities, which we multiplied by our own heat capacities. For 19 oxide and nitride films the median was 0.8 too, but that range was 0.5 to 1.6, and it predicted the changes between one laboratory's films no better than assuming none. In–Zn and In–Ga–Zn oxides read 0.45 to 0.75, and no oxide of Hf or Zr could be checked. Other temperatures are nearly unchecked, and the cold values can be much lower still, as Si₃N₄'s was at 100 K.", "at_300_k_w_per_m_k": 0.744, "along_x_y_and_z_at_300_k_w_per_m_k": [0.745, 0.747, 0.739], "by_temperature_w_per_m_k": {"100 K": 0.413, "150 K": 0.547, "200 K": 0.637, "250 K": 0.7, "300 K": 0.744, "400 K": 0.797, "500 K": 0.827, "600 K": 0.845}}, "dielectric_response": {"method": "Perturbation theory in r²SCAN+rVV10 by our DFT code, on a shifted 2×2×2 mesh, with the ions' part from the harmonic modes at Γ. One soft mode can dominate that part in a cell.", "known_error": "These weren't themselves checked against measurements. In 356 oxide cells both constants were a median 2% above those of a method in VASP, whose static constant erred by about 25% against measured oxides. That one was 1.6 to 1.8 times too high for five of nine films with much La or Zr, and only 0.4 to 0.6 of the four highest measured constants, those of Nb₂O₅, SrTa₂O₆, LaLuO₃ and a bismuth borate.", "electronic_dielectric_constant": 3.91, "static_dielectric_constant": 12.7, "mean_born_charges_e": {"In": 3.33, "O": -2.0, "Si": 3.4, "Sn": 3.97, "Zn": 2.27}}, "run_times": ["r²SCAN+rVV10 relaxation, perturbation theory with a field and Allen–Feldman sums in our DFT code (101 atoms): 602 s on 16 vCPUs (AMD EPYC)."]}